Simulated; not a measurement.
{"formula": "BaPtAl", "space_group": "P4/nmm", "property": "relaxed structure and formation energy", "method": {"name": "r²SCAN+rVV10", "program": "our DFT code", "known_error": "On compounds with a large volume per atom in our tests, it missed measured formation enthalpies by 0.06 eV per atom and volumes by 1.7% on average. Its competing phases and elements may have used one too. Put on one zero, their energies agreed within 0.13 meV per atom in nine of ten, but about one magnetic run in fifty ended in another state."}, "notes": ["The values with spin–orbit coupling rest on a further run, with no atom moved. All the others leave it out. In our tests on six compounds, our DFT code and VASP differed by 0.01 eV per atom on average in the coupling's effect on the formation energy.", "The hull is built from a list of measured and predicted phases of these elements, in the same method. Most of those were relaxed by a learned potential and then loosely by DFT, which in a few left the potential's cell as it was.", "In our tests the cohesive energies of 22 transition metals missed by 0.4 eV per atom on average, and a compound carries its elements' errors in proportion.", "The states at the Fermi level are averaged over about 0.1 eV.", "The formation energy is relative to bcc Ba, fcc Pt and fcc Al."], "values": {"formation_energy_eV_per_atom": -0.86, "energy_above_hull_meV_per_atom": 24, "cohesive_energy_eV_per_atom": 4.89, "band_gap_eV": 0.0, "states_at_fermi_level_per_eV_per_atom": 0.62, "unenhanced_sommerfeld_coefficient_mJ_per_K2_per_mol_of_atoms": 1.45, "density_g_per_cm3": 7.59, "volume_Å3_per_atom": 26.22, "magnetic_order": "none", "formation_energy_with_spin_orbit_eV_per_atom": -0.843, "band_gap_with_spin_orbit_eV": 0.0, "states_at_fermi_level_with_spin_orbit_per_eV_per_atom": 0.62, "dimensions_of_bonding": 3, "is_polar": false, "nearest_neighbours_Å": {"Pt–Al": 2.53, "Ba–Pt": 3.36}, "neighbours": {"Ba": "4 Pt at 3.36 Å, 4 Al at 3.54 Å and 8 Ba (4 at 4.25 and 4 at 4.27 Å) [1 more Pt at 4.18 Å]", "Pt": "4 Al at 2.53 Å and 4 Ba at 3.36 Å", "Al": "4 Pt at 2.53 Å, 4 Al at 3.02 Å and 4 Ba at 3.54 Å"}, "lowest_mixture_of_other_formulas": [{"formula": "Ba3Pt4Al4", "space_group": "Cmcm", "share_of_atoms": 0.611, "formation_energy_eV_per_atom": -0.92, "structure_is_from": "the Materials Project"}, {"formula": "BaPtAl2", "space_group": "Cmcm", "share_of_atoms": 0.222, "formation_energy_eV_per_atom": -0.836, "structure_is_by_analogy": true}, {"formula": "Ba2Pt", "space_group": "R-3m", "share_of_atoms": 0.167, "formation_energy_eV_per_atom": -0.668, "structure_is_from": "Alexandria"}], "energy_above_that_mixture_meV_per_atom": -1}, "structure": {"origin_choice": 2, "cell": {"a": 4.27, "c": 8.631}, "sites": [["Ba", "2c", 0.25, 0.25, 0.3271], ["Pt", "2c", 0.25, 0.25, 0.8429], ["Al", "2a", 0.75, 0.25, 0]], "relaxed_in": "r²SCAN+rVV10", "before_relaxation": {"source": "a calculated one from the Open Quantum Materials Database", "space_group": "P4/nmm", "origin_choice": 2, "cell": {"a": 4.287, "c": 9.45}, "sites": [["Ba", "2c", 0.25, 0.25, 0.3093], ["Pt", "2c", 0.25, 0.25, 0.856], ["Al", "2a", 0.75, 0.25, 0]]}}, "notes_on_the_results": {"notes": ["DFT reaches this structure both by itself and after a learned potential has taken the relaxation's first steps. No distortion of lower symmetry was looked for, except any that an order of spins or orbitals brings, so the crystal may be unstable against one.", "The crystal's strongest bonds, judged by their lengths, formed layers before its relaxation, and now form a three-dimensional network. A bond that joins them, Ba–Ba, has shortened from 4.71 to 4.25 Å.", "The crystal lies 24 meV per atom above another structure of this formula, one built by analogy with a form of BaPtGa, in space group P2_13. That structure has a formation energy of −0.884 eV per atom and 26.9 Å³ per atom, and is listed with 12 atoms in its primitive cell. On its own mesh of k-points, that structure's gap is zero in r²SCAN+rVV10.", "No lower state came from starting with parallel or opposed spins. The first, coarse run had moments, which died in the relaxation."]}, "run_times": {"relaxation_and_ground_state": ["The learned potential PET-MAD, first guess at the structure, which DFT may not use (6 atoms): 15 s on 4 vCPUs (AMD EPYC).", "Our DFT code, r²SCAN+rVV10 single point, 11 runs: from 6 s (6 atoms, 192 k-points, light settings) to 19 s (12 atoms, 98 k-points, spin-polarised, light settings) on 4 vCPUs (AMD EPYC), summing to 2.1 min.", "Our DFT code, r²SCAN+rVV10 single point, 2 runs (12 atoms, 96 k-points, spin-polarised, light settings): 10 to 12 s each on 16 vCPUs (AMD EPYC).", "Our DFT code, r²SCAN+rVV10 relaxation (6 atoms, 216 k-points, spin-polarised, 7 steps): 12 s on 16 vCPUs (AMD EPYC).", "Our DFT code, r²SCAN+rVV10 relaxation, 3 runs (6 atoms): from 16 s to 24 s (both of those: 100 k-points, spin-polarised, 4 steps) on 4 vCPUs (AMD EPYC), summing to 60 s.", "Our DFT code, r²SCAN+rVV10 single point with band energies (6 atoms, 294 k-points, bands at 148 k-points): 10 s on 16 vCPUs (AMD EPYC).", "Our DFT code, r²SCAN+rVV10 single point with density of states (6 atoms, 128 k-points, 1,024-point k-mesh for the density of states): 16 s on 4 vCPUs (AMD EPYC).", "Our DFT code, r²SCAN+rVV10+SOC single point with density of states (6 atoms, 128 k-points, 1,024-point k-mesh for the density of states): 13 s on 16 vCPUs (AMD EPYC).", "Together these used 30 vCPU-minutes."]}}